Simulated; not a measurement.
{"formula": "C16H18NO3P", "space_group": "P-1", "property": "refractive index and optical absorption", "method": {"name": "r²SCAN+rVV10 by independent particles, moved to HSE06's gap, without excitons, local fields, phonons or spin–orbit coupling", "program": "dft", "known_error": "In our tests on three crystals of molecules or rare-gas atoms the refractive index was 6 to 9% too high, partly because their relaxed cells are denser than the measured ones."}, "notes": ["Local fields, which are strong in a molecule or a molecular ion, would lower the index most along its bonds, and can halve the birefringence, though they hardly changed a carbonate's.", "The onsets rest on HSE06's gap, which is too narrow in such crystals, and leave out excitons, which lower a real edge and so take back much of that error, or reverse it. In our two tests, that gap lay 0.3 and 0.4 eV above the measured edge of absorption.", "Coordinates of k are in the reciprocal axes of the conventional cell.", "The remaining notes are on the crystal's structure and ground state.", "In a crystal of molecules, the gap in r²SCAN+rVV10 was typically 35 to 45% narrower than by G₀W₀ in our tests."], "values": {"refractive_index_at_long_wavelengths": 1.73, "electronic_permittivity": 2.98, "refractive_index_at_589_nm": 1.76, "refractive_index_at_589_nm_by_polarisation": {"at 38° from c": 1.56, "at 45° from b": 1.85, "at 45° from a": 1.87}, "birefringence_at_long_wavelengths": 0.28, "birefringence_at_589_nm": 0.313, "abbe_number": 28, "onset_of_direct_absorption_at_1_per_μm_eV": 5.13, "onset_above_band_gap_eV": 0.01, "onset_of_direct_absorption_at_10_per_μm_eV": 5.3, "direct_absorption_at_589_nm_per_μm": 0, "efficiency_of_an_ideal_solar_cell_0.5_μm_thick_by_direct_absorption_percent": 0.0}, "structure": {"cell": {"a": 8.013, "b": 8.092, "c": 11.131, "alpha": 85.79, "beta": 88.2, "gamma": 77.58}, "sites": [["C", "2i", 0.0096, 0.2925, 0.4782], ["C", "2i", 0.0266, 0.5631, 0.8551], ["C", "2i", 0.0429, 0.0751, 0.3411], ["C", "2i", 0.1182, 0.1747, 0.4108], ["C", "2i", 0.1332, 0.9112, 0.6619], ["C", "2i", 0.1638, 0.4127, 0.1399], ["C", "2i", 0.167, 0.6863, 0.5262], ["C", "2i", 0.2056, 0.0313, 0.7315], ["C", "2i", 0.2377, 0.7876, 0.5963], ["C", "2i", 0.2444, 0.531, 0.1846], ["C", "2i", 0.2676, 0.272, 0.0909], ["C", "2i", 0.3081, 0.1531, 0.4126], ["C", "2i", 0.4212, 0.5136, 0.1858], ["C", "2i", 0.4442, 0.2521, 0.0872], ["C", "2i", 0.4801, 0.6285, 0.8653], ["C", "2i", 0.498, 0.3566, 0.763], ["H", "2i", 0.0651, 0.3691, 0.5349], ["H", "2i", 0.0724, 0.5762, 0.762], ["H", "2i", 0.0671, 0.6575, 0.906], ["H", "2i", 0.0898, 0.4374, 0.8922], ["H", "2i", 0.1407, 0.001, 0.9165], ["H", "2i", 0.2099, 0.1466, 0.6743], ["H", "2i", 0.2089, 0.1779, 0.0548], ["H", "2i", 0.2484, 0.5923, 0.4735], ["H", "2i", 0.3367, 0.9745, 0.7574], ["H", "2i", 0.3441, 0.2322, 0.4786], ["H", "2i", 0.3577, 0.189, 0.3241], ["H", "2i", 0.3703, 0.021, 0.4353], ["H", "2i", 0.3751, 0.7724, 0.6009], ["H", "2i", 0.3423, 0.6438, 0.8691], ["H", "2i", 0.363, 0.409, 0.7461], ["H", "2i", 0.4388, 0.687, 0.3208], ["H", "2i", 0.493, 0.7554, 0.1741], ["H", "2i", 0.4763, 0.8553, 0.9542], ["P", "2i", 0.1007, 0.8565, 0.1712], ["O", "2i", 0.1396, 0.6709, 0.2357], ["O", "2i", 0.155, 0.9566, 0.2771], ["O", "2i", 0.1956, 0.8712, 0.0569], ["N", "2i", 0.1053, 0.0793, 0.8407]], "relaxed_in": "r²SCAN+rVV10", "starting_structure": "a measured one from the Crystallography Open Database"}, "ground_state": {"method": "r²SCAN+rVV10", "program": "dft", "energy_above_hull_meV_per_atom": 158, "magnetic_order": "none"}, "notes_on_the_results": {"notes": ["Every transition is moved up by 0.77 eV, which makes the least direct gap 5.12 eV, as in HSE06. That is also its band gap.", "The transition across r²SCAN+rVV10's least direct gap, at the zone-boundary point k = (0.5, 0.5, 0.5), is weak: its Kane energy 2|p|²/m is 0.15 eV, as a mean over polarisations. The first transition at that point whose mean Kane energy is 1 eV or more lies 0.33 eV higher.", "Some polarisation reaches 1 per μm at 5.12 eV, and at 5.27 eV all of them do, a spread of 0.14 eV. The first polarisation lies at 31° from b and the last at 22° from c, 84° apart.", "Up to 12 eV, the mean ε₂, smoothed by 0.1 eV, has a peak of 7.4 at 5.9 eV."]}, "run_times": {"this_property": ["HSE06 single point with band energies (78 atoms, 8 k-points, bands at 5 k-points): 49 s on 32 vCPUs (Intel Xeon).", "r²SCAN+rVV10 single point with independent-particle optics (78 atoms, 24 k-points, 288 bands, k·p interpolation between the k-points): 96 s on 16 vCPUs (Intel Xeon).", "r²SCAN+rVV10 single point with independent-particle optics (78 atoms, 24 k-points, 1 k-point for the optics, 114 empty bands): 69 s on 16 vCPUs (Intel Xeon).", "Together these used 70 vCPU-minutes."]}}